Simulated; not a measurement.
{"title": "an adsorbed RuCl taking Cl from the terrace, and leaving as RuCl₂, on Ru(0001) with 4 Cl on the cell's terrace", "sort": "a metal adatom's uptake of a ligand, and its desorption", "process": "chemical etching, by neutral molecules or atoms in a vacuum, with no ions, light or solvent", "equation": "*RuCl + *Cl → RuCl₂(g)", "notation": "A star marks an atom or group that is bound to the metal, and (g) one molecule in the gas. The adatom is written with every ligand that touches it, whether or not that also touches the terrace.", "surface": "Ru(0001), with one Ru adatom as *RuCl, and 4 further Cl on the terrace in each cell (4.0 per nm²). A learned potential relaxed 240 arrangements, and DFT 3 of the lowest that have just those ligands on the adatom, a further Cl near it and a whole terrace. The lowest that kept those ligands and the terrace in DFT is used, and another form may be lower.", "series": [{"series": "A metal's adatom takes a ligand from the terrace and desorbs (the element that it takes: Cl; the atoms of that element that it already has: 1; its other ligands, which are O atoms: 0; the atoms of that element on the cell's terrace: 4)", "what_changes": "the metal and its face", "here": "Ru on Ru(0001)"}, {"series": "A metal's adatom takes a ligand from the terrace and desorbs (the metal and its face: Ru on Ru(0001); the atoms of that element that it already has: 1; its other ligands, which are O atoms: 0; the atoms of that element on the cell's terrace: 4)", "what_changes": "the element that it takes", "here": "Cl"}, {"series": "A metal's adatom takes a ligand from the terrace and desorbs (the metal and its face: Ru on Ru(0001); the element that it takes: Cl; its other ligands, which are O atoms: 0; the atoms of that element on the cell's terrace: 4)", "what_changes": "the atoms of that element that it already has", "here": 1}, {"series": "A metal's adatom takes a ligand from the terrace and desorbs (the metal and its face: Ru on Ru(0001); the element that it takes: Cl; the atoms of that element that it already has: 1; the atoms of that element on the cell's terrace: 4)", "what_changes": "its other ligands, which are O atoms", "here": 0}, {"series": "A metal's adatom takes a ligand from the terrace and desorbs (the metal and its face: Ru on Ru(0001); the element that it takes: Cl; the atoms of that element that it already has: 1; its other ligands, which are O atoms: 0)", "what_changes": "the atoms of that element on the cell's terrace", "here": 4}], "method": {"slab": "The slab was cut from the bulk crystal, with 4 atomic layers. The lowest 2 are held at the bulk's places. For this record DFT relaxed all but the 32 held atoms of the slab's 70 (Ru₆₅Cl₅), in a periodic cell of 10.79 by 10.79 Å at 120° (1.01 nm²) that is 22.5 Å high.", "dft": "Plane-wave PAW DFT, with a cutoff of 510 eV (around which the plane waves fade out), a 3×3 mesh of k-points shifted from Γ by 0.5 and 0.5 of a step, Gaussian smearing of 0.2 eV and a dipole correction. Each gas is one molecule in a box, at the same cutoff. Structures were converged on r²SCAN+rVV10's own forces, to 0.03 eV/Å unless a doubt says otherwise, by our optimiser, in which a learned potential only chooses the next point. Each energy is then a single point with a search for lower electronic states, magnetic ones included. The values in rev-vdW-DF2 and RPBE are such single points on r²SCAN+rVV10's structures, and not those methods' own minima or saddles. RPBE has no dispersion term, so can put a state that dispersion binds, as it does a large adsorbed molecule, far too high.", "search": "Paths were searched with the potential PET-MAD (PET-MAD-S 1.6, learned from r²SCAN without spin), with D3(BJ) added. From 6 choices of reacting atoms it relaxed 390 poses with the bonds half made, tried to climb from 30 of them to saddles, and drove the bonds from 40 other starts, and found 63 paths, repeats included. The choices were of these sorts: with Cl pulled along the terrace; with Cl pulled off the terrace. 8 of the lowest paths were then tried in DFT. The record gives the lowest, preferring those without side reactions. Each saddle has a negative curvature in DFT, and was followed down on both sides. A lower path, or another reaction altogether, may exist. Beside those counts, a second search from 55 new starts, with another learned potential, offered DFT three further paths. A further search with the first potential set a terrace's Cl down all around the group, and pulled it in from 6 places where it came to rest. That gave no path, or none that looked clearly better, for DFT to follow. The path leaves out a move of over 1 Å on the terrace. So a learned potential tried 266 hops, turns and uptakes, in search of a whole route, with any minima that the terrace's symmetry or an exchange of like atoms relates taken as one. DFT sized 1 route, by a few steps of relaxation at new minima, and across the proposed modes of new saddles.", "zero_point_terms": "They are harmonic, from the vibrations of 9 atoms at and around the reacting bonds, with all the others held.", "warnings": "The optimiser's points go through the program's interface for dynamics, which can warn of a trajectory's energy whenever the search jumps to an unrelated structure. A real change of electronic state at a given structure shows against its single point, and is then listed as a doubt."}, "known_errors": ["This sort of step hasn't been checked against measurements. In a related check of 14 measured bonds of H, O, Cl and I atoms to metals, r²SCAN+rVV10 overbound by a mean 12% (28% in the four with a halogen), where RPBE erred by 5%.", "In 25 such steps whose site and path were searched again, from other seeds and harder, the barrier moved by a mean 0.09 eV (16%). It fell by 0.1 to 0.2 eV in four, and rose by 0.1 to 0.5 eV in six. ", "Energies are electronic ones, extrapolated to no smearing, with no zero-point, thermal or entropy terms and no spin–orbit coupling. They hold for this slab and coverage, and the slab's size wasn't varied for this case.", "The adatom stands for one that a step edge, an ion or earlier etching has supplied, and the cost of making it isn't included. Real metals often etch through a thicker reacted layer, or as dimers and trimers, which weren't calculated."], "doubts": ["The leaving molecule has an open shell, for which semilocal DFT without spin–orbit coupling is less sure. That bears only on the energies to the gas."], "reacting_bonds": {"mechanism_searched": "The adatom binds one more Cl, which may also stay bound to the terrace. The path ends at the adsorbed RuCl₂, if that has a minimum, and the desorption is then given only as an energy.", "bonds_to_form": ["Ru65–Cl69"], "bonds_free_to_break_or_stay": ["Ru56–Cl69", "Ru51–Cl69"]}, "outcome": "One saddle was found on the path. The step's largest rise is from the surface before the step to the products apart. The path's end is barely a minimum, and would hardly last. The barrier counts from before a move of 2.6 Å to the path's start, whose own saddle wasn't located. At the path's end the new ligand is on 1 terrace atom.", "values": [{"quantity": "barrier", "definition": "The energy of the saddle less that of the surface before the step. The path itself starts 0.26 eV above the latter, and no saddle between those two was converged.", "eV": {"r²SCAN+rVV10": 0.51, "rev-vdW-DF2": 0.48, "RPBE": 0.47}, "agreement": "The slab's 2 methods with dispersion span 0.03 eV, or 6% of r²SCAN+rVV10's value.", "zero_point_term_to_add_eV": {"r²SCAN+rVV10": -0.01}}, {"quantity": "reverse barrier", "definition": "The energy of the saddle less that of the path's end.", "eV": {"r²SCAN+rVV10": 0.01, "rev-vdW-DF2": 0.01, "RPBE": 0.01}, "agreement": "The slab's 2 methods with dispersion span 0.00 eV.", "zero_point_term_to_add_eV": {"r²SCAN+rVV10": -0.01}}, {"quantity": "largest rise", "definition": "Each method's own largest rise from one state to a later one, between the reactants and the products, among the states that it calculated. In r²SCAN+rVV10 it's from the surface before the step to the products apart.", "eV": {"r²SCAN+rVV10": 4.82, "rev-vdW-DF2": 5.1, "RPBE": 3.43}, "agreement": "The slab's 2 methods with dispersion span 0.28 eV, or 6% of r²SCAN+rVV10's value.", "zero_point_term_to_add_eV": {"r²SCAN+rVV10": -0.04}}, {"quantity": "reaction energy", "definition": "The energy of the products apart less that of the surface before the step. It's negative where the step releases energy. The surface after is the lowest of 3 relaxed forms.", "eV": {"r²SCAN+rVV10": 4.82, "rev-vdW-DF2": 5.1, "RPBE": 3.43}, "agreement": "The slab's 2 methods with dispersion agree on the sign, and span 0.28 eV, or 6% of r²SCAN+rVV10's value. RPBE, without dispersion, has the same sign as r²SCAN+rVV10.", "zero_point_term_to_add_eV": {"r²SCAN+rVV10": -0.04}}, {"quantity": "reaction energy before anything leaves", "definition": "The energy of the path's end less that of the surface before the step. The path's end may not be the adsorbed product's lowest form.", "eV": {"r²SCAN+rVV10": 0.5, "rev-vdW-DF2": 0.48, "RPBE": 0.45}, "agreement": "The slab's 2 methods with dispersion agree on the sign, and span 0.02 eV, or 4% of r²SCAN+rVV10's value. RPBE, without dispersion, has the same sign as r²SCAN+rVV10.", "zero_point_term_to_add_eV": {"r²SCAN+rVV10": 0.0}}, {"quantity": "desorption energy of what leaves", "definition": "The energy of the products apart less that of the path's end. It includes the surface's relaxation afterwards, and no barrier to it was searched for. The path's end may not be the adsorbed product's lowest form.", "eV": {"r²SCAN+rVV10": 4.32, "rev-vdW-DF2": 4.62, "RPBE": 2.98}, "agreement": "The slab's 2 methods with dispersion agree on the sign, and span 0.30 eV, or 7% of r²SCAN+rVV10's value. RPBE, without dispersion, has the same sign as r²SCAN+rVV10.", "zero_point_term_to_add_eV": {"r²SCAN+rVV10": -0.04}}, {"quantity": "reaction energy to the lowest adsorbed product found", "definition": "The energy of the lowest adsorbed product of a separate search, to which no path was calculated, less that of the surface before the step. In it the adatom is on 4 terrace atoms, and has Cl at 2.30 Å (on 1 terrace atom) and Cl at 2.32 Å (on 1 terrace atom).", "eV": {"r²SCAN+rVV10": -0.2, "rev-vdW-DF2": -0.15, "RPBE": 0.04}, "agreement": "The slab's 2 methods with dispersion agree on the sign, and span 0.05 eV, or 25% of r²SCAN+rVV10's value. RPBE, without dispersion, has the opposite sign to r²SCAN+rVV10."}, {"quantity": "desorption energy from the lowest adsorbed product found", "definition": "The energy of the products apart less that of this adsorbed product. No barrier to it was searched for.", "eV": {"r²SCAN+rVV10": 5.02, "rev-vdW-DF2": 5.25, "RPBE": 3.39}, "agreement": "The slab's 2 methods with dispersion agree on the sign, and span 0.23 eV, or 5% of r²SCAN+rVV10's value. RPBE, without dispersion, has the same sign as r²SCAN+rVV10."}], "rate_constants": {"about": "log₁₀ of rates in s⁻¹ over one saddle at one site, by harmonic transition-state theory. Each takes its method's energies, and r²SCAN+rVV10's quantum vibrations of the atoms that the zero-point terms cover, with those under 50 cm⁻¹ raised to that. The spread is that of the methods with dispersion. It isn't the whole error, since tunnelling, other paths, anharmonic motion and the other atoms' entropy are left out. None is given where a barrier is too low for the theory, or from a molecule that the method binds by under 3kT. They haven't been checked against measurements, and aren't rates of growth or etching.", "tables": [{"of": "From the surface before the step over the saddle. The products lie above this saddle, so the whole step can be far slower.", "rates": [{"celsius": 25, "log10_per_second": {"r²SCAN+rVV10": 3.8, "rev-vdW-DF2": 4.3, "RPBE": 4.5}, "spread_in_decades": 0.5}, {"celsius": 250, "log10_per_second": {"r²SCAN+rVV10": 7.5, "rev-vdW-DF2": 7.8, "RPBE": 7.9}, "spread_in_decades": 0.3}, {"celsius": 600, "log10_per_second": {"r²SCAN+rVV10": 9.5, "rev-vdW-DF2": 9.6, "RPBE": 9.7}, "spread_in_decades": 0.1}]}]}, "notes": ["In the surface after the step the other adsorbed Cl atoms are in the lowest arrangement that was relaxed for this record, so the energies to the gas include their rearranging."], "states": {"about": "All of these are r²SCAN+rVV10's, unless a key names another method. An atom's number is its place in the cell, and a bonded neighbour is any atom within about 1.3 times the sum of the covalent radii, which at a saddle can be a mere contact. Energies count from the surface before the step, with any arriving gas far away. An imaginary wavenumber is from DFT's curvature along a direction that the optimiser's model gave, so its size is a lower limit. Atoms' moments are Hirshfeld's. Where a molecule has no bound empty level, its LUMO is a state of its box. A d band's centre is taken from 10 eV below the Fermi level to 5 eV above. The dipole is the whole cell's, and is positive where its positive end is on top.", "in_order": [{"state": "the surface before the step", "is": "a minimum", "energy_eV": 0.0, "lengths_Å": {"Ru65–Cl69": 4.8, "Ru56–Cl69": 2.48, "Ru51–Cl69": 2.47}, "bonded_neighbours_Å": {"Ru51": "Cl69 2.47, 9 Ru at 2.57 to 2.74", "Ru56": "Cl69 2.48, 9 Ru at 2.57 to 2.74", "Ru65": "Cl66 2.22, Ru54 2.33, Ru58 2.34, Ru59 2.48", "Cl69": "Ru51 2.47, Ru56 2.48, Ru55 2.49"}, "bader_charges_e": {"Ru51": 0.11, "Ru56": 0.11, "Ru65": 0.29, "Cl69": -0.47}, "moments_muB": {"cell": 0.72, "Ru51": 0.01, "Ru56": 0.0, "Ru65": 0.4, "Cl69": 0.0}, "work_function_eV": 5.47, "d_band_centres_from_the_fermi_level_eV": {"Ru51": -1.78, "Ru56": -1.79, "Ru65": -1.66}, "dipole_e_Å": -0.2}, {"state": "the path's start", "is": "a minimum", "energy_eV": 0.26, "lengths_Å": {"Ru65–Cl69": 3.18, "Ru56–Cl69": 2.44, "Ru51–Cl69": 2.51}, "other_bonds_since_the_reactants": "Ru50–Ru65, Ru55–Ru65 and Ru57–Cl70 formed, and Ru50–Cl70, Ru58–Ru65 and Ru59–Ru65 parted"}, {"state": "the saddle", "is": "a saddle", "energy_eV": 0.51, "lengths_Å": {"Ru65–Cl69": 2.41, "Ru56–Cl69": 3.13, "Ru51–Cl69": 3.07}, "angles_deg": {"Ru56–Cl69–Ru65": 119, "Ru51–Cl69–Ru65": 86}, "imaginary_wavenumber_per_cm": 53, "bonded_neighbours_Å": {"Ru51": "9 Ru at 2.55 to 2.73", "Ru56": "9 Ru at 2.55 to 2.72", "Ru65": "Cl66 2.24, Cl69 2.41, Ru50 2.31, Ru54 2.35, Ru55 2.64", "Cl69": "Ru55 2.40, Ru65 2.41"}, "bader_charges_e": {"Ru51": 0.04, "Ru56": 0.04, "Ru65": 0.45, "Cl69": -0.46}, "work_function_eV": 5.51, "dipole_e_Å": -0.22, "other_bonds_since_the_reactants": "Ru50–Ru65, Ru55–Ru65 and Ru57–Cl70 formed, and Ru50–Cl70, Ru58–Ru65 and Ru59–Ru65 parted"}, {"state": "the path's end", "is": "a minimum", "energy_eV": 0.5, "lengths_Å": {"Ru65–Cl69": 2.35, "Ru56–Cl69": 3.32, "Ru51–Cl69": 3.38}, "bonded_neighbours_Å": {"Ru51": "9 Ru at 2.54 to 2.72", "Ru56": "9 Ru at 2.55 to 2.72", "Ru65": "Cl66 2.24, Cl69 2.35, Ru50 2.31, Ru54 2.35, Ru55 2.67", "Cl69": "Ru65 2.35, Ru55 2.41"}, "bader_charges_e": {"Ru51": 0.01, "Ru56": 0.02, "Ru65": 0.47, "Cl69": -0.45}, "work_function_eV": 5.52, "dipole_e_Å": -0.22, "other_bonds_since_the_reactants": "Ru50–Ru65, Ru55–Ru65 and Ru57–Cl70 formed, and Ru50–Cl70, Ru58–Ru65 and Ru59–Ru65 parted"}, {"state": "the surface after the step", "is": "a minimum", "bonded_neighbours_Å": {"Ru51": "Cl68 2.48, 9 Ru at 2.59 to 2.73", "Ru56": "9 Ru at 2.56 to 2.69"}, "bader_charges_e": {"Ru51": 0.08, "Ru56": -0.04}, "work_function_eV": 4.97, "dipole_e_Å": 0.09}, {"state": "the leaving gas", "is": "a molecule of RuCl₂", "lengths_Å": {"Ru65–Cl69": 2.23}, "bonded_neighbours_Å": {"Ru65": "Cl69 2.23, Cl66 2.23", "Cl69": "Ru65 2.23"}, "bader_charges_e": {"Ru65": 1.02, "Cl69": -0.51}, "moments_muB": {"molecule": 4.0, "Ru65": 3.38, "Cl66": 0.31, "Cl69": 0.31}, "homo_lumo_gap_eV": {"r²SCAN+rVV10": 1.46}}]}, "structures": {"about": "Positions in Å of the reacting groups and the atoms that hold them, with the vacuum along +z. The minima and saddles are r²SCAN+rVV10's. The slab is periodic in its plane, so two bonded atoms may be printed a cell apart.", "the path's start": "Ru50 -0.07 3.07 12.33; Ru51 -1.37 5.47 12.32; Ru54 2.83 3.05 12.35; Ru55 1.32 5.53 12.39; Ru56 0.00 7.77 12.29; Ru65 1.42 3.65 14.05; Cl66 1.50 3.21 16.23; Cl69 -0.15 6.40 14.30", "the saddle": "Ru50 -0.10 3.07 12.31; Ru51 -1.38 5.47 12.29; Ru54 2.81 3.09 12.38; Ru55 1.33 5.52 12.36; Ru56 0.00 7.78 12.29; Ru65 1.28 3.53 14.10; Cl66 1.18 2.51 16.09; Cl69 0.60 5.79 14.63", "the path's end": "Ru50 -0.10 3.08 12.32; Ru51 -1.39 5.47 12.28; Ru54 2.82 3.09 12.38; Ru55 1.33 5.52 12.37; Ru56 0.00 7.78 12.29; Ru65 1.29 3.50 14.11; Cl66 1.17 2.42 16.08; Cl69 0.93 5.74 14.74"}, "run_times": ["search for an adatom's site with the learned potential PET-MAD and D3(BJ), 2 runs (70 atoms): 458 to 774 s each on 16 vCPUs (AMD EPYC).", "r²SCAN+rVV10 relaxation, with the learned potential PET-MAD choosing the steps, 10 runs (67 to 70 atoms): 101 to 2,666 s each on 16 vCPUs (AMD EPYC, AMD EPYC 9755, Intel Xeon).", "r²SCAN+rVV10 single point, with a search for lower electronic states, 13 runs (67 to 70 atoms): 436 to 2,024 s each on 16 vCPUs (AMD EPYC, Intel Xeon).", "r²SCAN+rVV10 relaxations of a molecule in the DFT code, from several shapes and spins (3 atoms): 1,335 s on 8 vCPUs (AMD EPYC).", "starts for a second search with the learned potential PET-MAD and D3(BJ), 2 runs (70 atoms): 129 to 206 s each on 8 vCPUs (AMD EPYC, Intel Xeon).", "searches for saddles and their ends with a learned potential, and not DFT, 7 runs (70 atoms): 22 to 83 s each on one shared H100.", "single points on a second search's paths with the learned potential PET-MAD and D3(BJ), 2 runs (70 atoms): 31 to 55 s each on 4 vCPUs (AMD EPYC).", "search for the step's paths with the learned potential PET-MAD and D3(BJ), 2 runs (70 atoms): 1,687 to 2,915 s each on 16 vCPUs (AMD EPYC, Intel Xeon).", "r²SCAN+rVV10 search for saddles and their ends in the DFT code, with the learned potential PET-MAD choosing the steps (70 atoms): 17,722 s on 16 vCPUs (Intel Xeon).", "relaxations with the learned potential PET-MAD and D3(BJ) (67 atoms): 364 s on 8 vCPUs (AMD EPYC).", "r²SCAN+rVV10 relaxation of a molecule in the DFT code, with the learned potential PET-MAD choosing the steps, 2 runs (3 atoms): 97 to 184 s each on 8 vCPUs (AMD EPYC, Intel Xeon).", "r²SCAN+rVV10 single point of a molecule in the DFT code, with a search for lower electronic states, 2 runs (3 atoms): 40 to 57 s each on 8 vCPUs (AMD EPYC, AMD EPYC 9755).", "rev-vdW-DF2 single point of a molecule in the DFT code, with a search for lower electronic states (3 atoms): 29 s on 8 vCPUs (Intel Xeon).", "RPBE single point of a molecule in the DFT code, with a search for lower electronic states (3 atoms): 14 s on 8 vCPUs (Intel Xeon).", "rev-vdW-DF2 single point, with a search for lower electronic states, 2 runs (70 atoms): 212 to 350 s each on 16 vCPUs (AMD EPYC, Intel Xeon).", "RPBE single point, with a search for lower electronic states, 2 runs (70 atoms): 220 to 292 s each on 16 vCPUs (AMD EPYC, Intel Xeon).", "rev-vdW-DF2 single points on 3 structures in the DFT code, with a search for lower electronic states (70 atoms): 1,319 s on 16 vCPUs (AMD EPYC).", "RPBE single points on 3 structures in the DFT code, with a search for lower electronic states (70 atoms): 710 s on 16 vCPUs (AMD EPYC).", "r²SCAN+rVV10 force constants by finite differences in the DFT code, 4 runs (67 to 70 atoms): 1,063 to 8,262 s each on 16 vCPUs (AMD EPYC, Intel Xeon).", "r²SCAN+rVV10 force constants by finite differences in the DFT code (3 atoms): 146 s on 8 vCPUs (Intel Xeon).", "search for paths from an adatom's other sides with the learned potential PET-MAD and D3(BJ) (70 atoms): 2,217 s on 16 vCPUs (AMD EPYC).", "relaxations with a learned potential, and not DFT (70 atoms): 1 s on one shared H100.", "r²SCAN+rVV10 rough relaxation of a proposed saddle across its mode in the DFT code, with the learned potential PET-MAD choosing the steps, 2 runs (70 atoms): 445 to 460 s each on 16 vCPUs (AMD EPYC).", "r²SCAN+rVV10 rough relaxation of a proposed minimum in the DFT code, with the learned potential PET-MAD choosing the steps (70 atoms): 1,063 s on 16 vCPUs (AMD EPYC 9755)."]}